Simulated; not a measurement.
{"property": "core-level binding energies and their shifts (XPS)", "surface": "AlN(10-10), with one OH on each top Al and one H on each top N", "species": "WF6 (tungsten hexafluoride), adsorbed whole. Its W is bonded to 1 O of the surface; 1 of its F is bonded to 1 Al of the surface. It accepts 2 hydrogen bonds. Within the slab 1 O–H bond opened and 1 O–H bond formed.", "structure_from": "r²SCAN+rVV10 in our DFT code relaxed it, after a search with a learned potential. It's the lowest structure found in which the adsorbate stays whole, but the search also met a lower product of a reaction. In that functional it lies at -1.37 eV from the clean slab and the free adsorbate.", "series": ["Core levels after adsorption of WF6 on AlN(10-10), changing how the surface is ended"], "slab": "The slab was cut from the bulk crystal, with 4 bilayers and the same ending on its back. That and the lowest 2 bilayers are held. The best arrangements from annealing with the learned potential PET-MAD-S were at most 0.01 eV lower in DFT. Here its cell has 48 Al, 48 N, 12 O, 24 H, W and 6 F in all, on 0.93 nm², which makes 1.08 of the added species per nm². The clean face is metastable, as a rearranged form of a slab of 132 atoms lies about 1.3 eV lower in r²SCAN+rVV10.", "definition": "A binding energy is the energy that takes one electron out of that atom's core shell, with the other electrons relaxed and the nuclei held, as in the main line of an X-ray photoelectron spectrum (XPS). It counts from the clean face's vacuum level, with the substrate's own lines held where they are on the clean face, as spectra are aligned in practice. A measured spectrum counts from the sample's Fermi level, and so lies several eV lower, so it's the distances between the lines here, the substrate's included, that compare with one. A shift is this line less the other, so that a positive one is a higher binding energy. Its initial-state part is the change in the depth of the shell's Kohn–Sham level without a hole, and its final-state part is the rest, which is negative where the hole is better screened. Satellites, multiplets and vibrations are left out.", "method": "Plane-wave PAW DFT in VASP 6.6.1, in r²SCAN, HSE06 and PBEsol, all on that one structure, with a cutoff of 450 eV, real-space projectors, Gaussian smearing of 0.05 eV, the Γ point, and the Coulomb kernel cut off across the vacuum. The PAW files are Al_GW, N_GW, O, H, W_sv_GW and F. Each energy is the difference of two self-consistent total energies, with and without the hole (ΔSCF). The hole is spherical and has no spin, and the rest of the core is frozen. The runs have no spin. The electron leaves the slab. Our own classical correction turns the thin slab, with a hole in every cell, into a thick solid with one hole. It treats the hole as a charge in a layered dielectric (after Komsa and Pasquarello, Phys. Rev. Lett. 110, 095505, 2013), whose permittivity is the slab's own answer to a field in r²SCAN. With a hole the bands' fillings are held, with few or no empty bands, so VASP's warnings of too few bands and of their order are expected. The energy is minimised until a step gains under 3 meV, or for at most 16 steps (twice, if those still gain over 30), in PBEsol from the ground state's orbitals, and then in each other functional from the last one's. That aims at the state which grows out of the ground state, though where the hole pulls an empty level down, electrons can drift into it. Charges are Bader's, from critic2, and count the hole's own. They're only a rough guide to a shift, since a hole makes its atom's basin swell, and the border between two atoms of one element moves easily. So a species' gain of Bader electrons overstates what the hole draws from the slab, most of all where its atom is bonded to the surface. A bond here is a distance within about 0.4 Å of the sum of two covalent radii.", "scale": "The calculation gives only differences, so each functional is made to match one measured line of each element, which no shift depends on: W 4f7/2 at 31.4 eV from the Fermi level in tungsten (as given by the X-Ray Data Booklet), with HSE06 made to match r²SCAN on a smaller cell of it; F 1s at 694.31 eV in HF gas (as given by Beach, 1985); Al 2p3/2 at 72.7 eV from the Fermi level in aluminium (as given by Preobrajenski et al., 2021), with HSE06 made to match r²SCAN on AlCl3 gas instead; O 1s at 539.9 eV in H2O gas (as given by Ozaki et al., 2016); N 1s at 405.52 eV in NH3 gas (as given by Jana and Herbert, 2023). ", "known_errors": "Our lab check was on OH, water and small molecules on oxides, half of them on TiO₂. r²SCAN missed 14 measured shifts between two lines of one element in one sample by 0.30 eV on average, or 11% of their mean size (HSE06 by 0.31 eV and PBEsol by 0.29 eV), and by 1.1 at most, and had the right sign in 14 of the 14 of 0.2 eV or more. It missed 4 distances between lines of unlike elements by 0.34 eV on average, or 0.16% (HSE06 by 0.26 eV and PBEsol by 0.53 eV), and by 0.5 at most. That met our own marks. It had no case like this one, with such a species on this sort of substrate, so these values' errors may be larger. A transition metal's own line in a compound is less sure: r²SCAN missed 6 measured shifts of Ti, Cr, Fe and Co between gases by 0.45 eV on average, or 18% (HSE06 by 0.30 eV). The scale of W and Al is set in a metallic crystal, and carries over to other materials less well. On such scales r²SCAN's binding energies of gases were off from measurements by -0.1 to +0.1 eV for Sn, -1.2 to -0.3 eV for Ti, -1.1 to -0.3 eV for Cr, +0.3 to +0.4 eV for Fe and +0.2 to +0.9 eV for Co (at most 0.3%), and no other element was tested. A distance between such a line and another element's has that error too, and shifts between like compounds should be surer. On the molecules by which we chose the PAW files, r²SCAN's shifts differed on average from those of all-electron PySCF, whose whole core relaxes, by 0.07 eV for W (1%; 4 molecules; 0.03 eV in the final-state part alone), 0.03 eV for F (3%; 8 molecules; 0.01 eV in the final-state part alone), 0.15 eV for Al (6%; 6 molecules; 0.09 eV in the final-state part alone), 0.03 eV for O (2%; 8 molecules; 0.05 eV in the final-state part alone) and 0.04 eV for N (1%; 8 molecules; 0.02 eV in the final-state part alone). In tests on a few insulators and semiconductors, a line moved by 0.03 eV on average and 0.16 at most with the holes twice as far apart, at the same coverage (21 holes, in PBEsol); by 0.03 eV on average and 0.10 at most with a thicker slab (9 holes, in PBEsol); by 0.01 eV on average and 0.08 at most with a finer k-mesh (15 holes, in PBEsol); by 0.03 eV on average and 0.13 at most with a cutoff of 600 eV and exact projectors (9 holes, in r²SCAN). Between our thin slabs of one compound, the distance of the substrate's own lines from each other varies by up to about 0.4 eV (0.7 in SrTiO₃). No shift of a surface species from a free molecule was checked against measurements, and such a one also has the error of the face's vacuum level. The lines are for this coverage, and include the field of the species in the other cells. In three PBEsol tests outside metals, a quarter of the coverage moved a line by 0.14 to 0.37 eV, or 14 to 27% of the species' change to the vacuum level. A line also depends on its structure: bonds 0.02 Å shorter moved one molecule's Hf 4f by 0.22 eV.", "doubts_on_the_structure": ["It counts as whole, but has 1 W–F bond stretched by over 18%, and so has gone part of the way to a reaction."], "substrate": {"about": "Its own lines are of a hole on one atom near the clean slab's middle, which is only 6 Å under its outermost atoms, moved by their initial-state shifts to the mean of that element's atoms there.", "binding_energy_eV": {"Al 2p3/2": {"r²SCAN": 78.35, "HSE06": 78.31, "PBEsol": 78.13}, "N 1s": {"r²SCAN": 401.78, "HSE06": 401.89, "PBEsol": 401.87}}, "electronic_permittivity_in_the_slab's_middle_in_r²SCAN": 4.1, "change_of_the_vacuum_level_from_the_clean_face's_in_r²SCAN_eV": 0.79}, "lines": [{"line": "W 4f7/2", "atom": "W1", "which_is": "W in WF6, bonded to 6 F, and to O of the surface", "atoms_like_it_with_itself": 1, "bond_lengths_ang": {"F": [1.85, 1.87, 1.89, 1.91, 1.94, 2.19], "surface O": [1.81]}, "height_over_the_clean_face's_outermost_heavy_atom_ang": 1.5, "doubt": "Its energy was slow to settle, probably as electrons drifted into a level that the hole pulls down. So every functional's value may include some or all of that transfer, and a measured line may be split, or lie higher. The functionals differ by over 1 eV, which is far more than usual.", "binding_energy_eV": {"r²SCAN": 42.32, "HSE06": 42.84, "PBEsol": 41.7}, "shifts": [{"from": "free WF6's W bonded to 6 F", "eV": {"r²SCAN": -3.55, "HSE06": -3.6, "PBEsol": -3.48}, "initial-state_part_in_r²SCAN_eV": -1.69, "final-state_part_in_r²SCAN_eV": -1.86}], "in_r²SCAN": {"bader_charge_without_and_with_the_hole_e": [3.3, 3.13], "species'_gain_of_bader_electrons_with_the_hole": 0.48, "correction_for_the_hole's_images_already_included_eV": 3.95}}, {"line": "F 1s", "atom": "F2", "which_is": "F in WF6, bonded to W, and to Al of the surface", "atoms_like_it_with_itself": 1, "bond_lengths_ang": {"W": [2.19], "surface Al": [1.8]}, "hydrogen_bonds": ["accepted from N, 2.10 Å from the H"], "height_over_the_clean_face's_outermost_heavy_atom_ang": -0.1, "binding_energy_eV": {"r²SCAN": 690.93, "HSE06": 690.88, "PBEsol": 690.8}, "shifts": [{"from": "free WF6's F bonded to W", "eV": {"r²SCAN": -2.46, "HSE06": -2.57, "PBEsol": -2.54}, "initial-state_part_in_r²SCAN_eV": -1.46, "final-state_part_in_r²SCAN_eV": -1.0}], "in_r²SCAN": {"bader_charge_without_and_with_the_hole_e": [-0.82, -0.07], "species'_gain_of_bader_electrons_with_the_hole": 0.11, "correction_for_the_hole's_images_already_included_eV": 3.83}}, {"line": "F 1s", "atom": "F3", "which_is": "F in WF6, bonded to W", "atoms_like_it_with_itself": 5, "bond_lengths_ang": {"W": [1.89]}, "height_over_the_clean_face's_outermost_heavy_atom_ang": 1.3, "binding_energy_eV": {"r²SCAN": 690.4, "HSE06": 690.43, "PBEsol": 690.29}, "shifts": [{"from": "free WF6's F bonded to W", "eV": {"r²SCAN": -2.99, "HSE06": -3.02, "PBEsol": -3.05}, "initial-state_part_in_r²SCAN_eV": -1.82, "final-state_part_in_r²SCAN_eV": -1.17}], "in_r²SCAN": {"bader_charge_without_and_with_the_hole_e": [-0.63, 0.04], "species'_gain_of_bader_electrons_with_the_hole": 0.19, "range_of_the_like_atoms'_initial-state_shifts_from_this_one_eV": [-0.27, 0.17], "correction_for_the_hole's_images_already_included_eV": 4.05}}, {"line": "Al 2p3/2", "atom": "Al4", "which_is": "surface Al bonded to 3 N and O, and to F of the species", "atoms_like_it_with_itself": 1, "bond_lengths_ang": {"N": [1.89, 1.9, 1.95], "O": [2.06], "species F": [1.8]}, "height_over_the_clean_face's_outermost_heavy_atom_ang": -1.6, "binding_energy_eV": {"r²SCAN": 79.26, "HSE06": 79.25, "PBEsol": 78.96}, "shifts": [{"from": "the substrate's own line", "eV": {"r²SCAN": 0.91, "HSE06": 0.94, "PBEsol": 0.83}, "initial-state_part_in_r²SCAN_eV": 0.61, "final-state_part_in_r²SCAN_eV": 0.3}], "in_r²SCAN": {"bader_charge_without_and_with_the_hole_e": [2.46, 2.8], "correction_for_the_hole's_images_already_included_eV": 3.63}}, {"line": "O 1s", "atom": "O5", "which_is": "surface O bonded to Al, and to W of the species", "atoms_like_it_with_itself": 1, "bond_lengths_ang": {"Al": [2.06], "species W": [1.81]}, "height_over_the_clean_face's_outermost_heavy_atom_ang": 0.0, "binding_energy_eV": {"r²SCAN": 536.51, "HSE06": 536.58, "PBEsol": 536.49}, "in_r²SCAN": {"bader_charge_without_and_with_the_hole_e": [-1.18, -0.74], "correction_for_the_hole's_images_already_included_eV": 3.95}}, {"line": "O 1s", "atom": "O6", "which_is": "surface O bonded to 2 H and Al", "atoms_like_it_with_itself": 1, "bond_lengths_ang": {"H": [0.99, 1.04], "Al": [1.85]}, "hydrogen_bonds": ["donated to F, 1.56 Å from the H", "donated to O, 1.45 Å from the H"], "height_over_the_clean_face's_outermost_heavy_atom_ang": 0.1, "binding_energy_eV": {"r²SCAN": 538.72, "HSE06": 538.71, "PBEsol": 538.54}, "in_r²SCAN": {"bader_charge_without_and_with_the_hole_e": [-1.47], "correction_for_the_hole's_images_already_included_eV": 3.83}}], "agreement_of_the_functionals": {"shifts_whose_sign_they_agree_on": 4, "shifts_whose_sign_they_disagree_on": 0, "their_mean_span": "0.10 eV, or 4% of the shifts' mean size"}, "clean_face's_top_atoms'_binding_energies_in_r²SCAN_eV": ["O bonded to H and Al, 0.0 Å deep: 536.44", "Al bonded to O and 3 N, 1.6 Å deep: 78.50", "Al bonded to 4 N, 2.6 Å deep: 78.54"], "structure": {"about": "In Å, with z along the outward normal. The atoms with lines are numbered, and the rest of the species and the slab's nearest atoms follow.", "cell_ang": [[10.556, 0.0, 0.0], [-4.685, 8.773, 0.0], [0.0, 0.0, 26.0]], "atoms": ["W1 0.00 0.00 0.00", "F2 -0.68 -1.25 -1.67", "F3 1.27 -1.39 -0.22", "Al4 -0.53 -0.14 -3.08", "O5 0.47 0.81 -1.55", "O6 3.03 1.03 -1.46", "F 1.65 0.75 0.67", "F -0.93 -1.41 0.82", "F -0.48 1.05 1.45", "F -1.77 0.55 -0.49", "H 2.55 0.93 -0.60", "H 3.95 1.48 -1.30", "Al 2.14 1.28 -3.06", "N -1.48 1.49 -3.27", "N 1.10 0.03 -4.04", "N -1.65 -1.39 -4.07", "H 0.76 -2.65 -2.28", "H -1.68 1.83 -2.32", "H -2.77 -1.89 -0.84", "H 3.49 -1.19 -2.25", "O 5.17 2.23 -1.56", "H 1.04 3.34 -2.30", "N 3.79 1.51 -4.05", "N 0.91 -2.92 -3.25", "O -3.30 -2.29 -1.54", "N 1.29 2.96 -3.22", "Al -0.77 -3.04 -4.09", "Al -3.30 -1.66 -3.16", "Al -0.38 2.77 -4.09", "Al 1.98 -1.63 -4.09", "N 3.64 -1.45 -3.23", "Al 4.93 2.77 -3.22", "Al -3.13 1.30 -4.11", "Al 0.81 0.55 -5.84"]}, "run_times": ["the ground state of a slab in VASP, in PBEsol and then r²SCAN and then HSE06, with its answer to a field (139 atoms): 852 s on 16 vCPUs (Intel Xeon).", "a core hole of a slab in VASP, in PBEsol and then r²SCAN and then HSE06, 6 runs (139 atoms): 526 to 831 s each on 16 vCPUs (AMD EPYC, Intel Xeon)."]}